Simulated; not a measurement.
{"formula": "BSeF", "space_group": "P3m1", "property": "phonon spectrum", "method": {"name": "harmonic phonons by finite displacements in r²SCAN+rVV10", "program": "The DFT code for the forces and phonopy 4.13 for the dynamical matrices, with our own scripts for the force constants, their interpolation and the sums", "known_error": "In our tests of r²SCAN on insulators without moments, the highest optical frequency at Γ, without any longitudinal shift, was typically 1.3% from the measured one (91 crystals) and the entropy at 298 K 1.2% (62), with nine in ten within about 6 and 4%, but one soft polar mode was 30% too low. Those tests had phonopy's usual interpolation, and not this one, which hasn't been tested against measurement. It's least sure for the softest sound waves, which it can make too stiff or too soft, and so for the displacements, above all in layers, chains or molecules."}, "notes": ["The force constants are from frozen waves at 13 distinct wavevectors, on a superlattice that is at least 13 Å across.", "The LO–TO splitting is from Born charges and ε∞ found by perturbation theory with r²SCAN.", "The optical frequencies at Γ are without the shift of the longitudinal modes.", "The sums over the modes are given whether or not the crystal survives to each temperature, and leave out anharmonicity and thermal expansion.", "An instability between the calculated wavevectors could be missed, as could a weak one to a uniform strain.", "The Debye temperature is that of a Debye spectrum with the same mean frequency, and can lie far from the usual one, which rests on the sound waves.", "The remaining notes are on the crystal's structure and ground state.", "The gap in r²SCAN+rVV10 is typically 20 to 30% too narrow, by our tests."], "structure": {"cell": {"a": 3.276, "c": 5.102}, "sites": [["B", "1a", 0, 0, 0], ["Se", "1b", "1/3", "2/3", 0.1802], ["F", "1a", 0, 0, 0.7373]], "relaxed_in": "r²SCAN+rVV10", "starting_structure": "a calculated one from the Alexandria database"}, "values": {"has_imaginary_modes": false, "highest_frequency_cm-1": 1284, "optical_frequencies_at_gamma_cm-1": [213, 213, 413, 551, 551, 1229], "highest_longitudinal_frequency_at_gamma_cm-1": 1284, "frequencies_at_zone_boundary_cm-1": {"A": [30, 30, 63, 212, 212, 412, 551, 551, 1284], "L": [71, 121, 188, 226, 263, 370, 518, 680, 1162], "M": [84, 114, 192, 229, 263, 369, 518, 688, 1154]}, "dispersion_cm-1": {"(ζ, 0, 0)": {"ζ = 0": [0, 0, 0, 213, 215, 413, 551, 628, 1229], "ζ = 1/8*": [22, 56, 92, 215, 225, 402, 541, 639, 1214], "ζ = 1/4": [50, 96, 151, 220, 250, 379, 521, 660, 1183], "ζ = 3/8*": [75, 112, 180, 227, 265, 368, 515, 679, 1161], "ζ = 1/2": [84, 114, 192, 229, 263, 369, 518, 688, 1154]}, "(ζ, ζ, 0)": {"ζ = 0": [0, 0, 0, 213, 215, 413, 551, 628, 1229], "ζ = 1/6*": [56, 123, 152, 228, 256, 371, 535, 646, 1173], "ζ = 1/4": [76, 153, 171, 250, 265, 355, 541, 628, 1148], "ζ = 1/3*": [81, 165, 177, 257, 272, 347, 540, 613, 1139], "ζ = 1/2": [84, 114, 192, 229, 263, 369, 518, 688, 1154]}, "(0, 0, ζ)": {"ζ = 0": [0, 0, 0, 213, 213, 415, 551, 551, 1284], "ζ = 1/8*": [11, 11, 24, 213, 213, 415, 551, 551, 1284], "ζ = 1/4": [21, 21, 44, 213, 213, 413, 551, 551, 1284], "ζ = 3/8*": [27, 27, 58, 212, 212, 412, 551, 551, 1284], "ζ = 1/2": [30, 30, 63, 212, 212, 412, 551, 551, 1284]}}, "density_of_states": {"bin_width_cm-1": 100, "percent_of_modes": [14, 19, 22, 11, 1, 12, 11, 0, 0, 0, 0, 9, 2]}, "mean_frequency_cm-1": 394, "mean_frequency_by_element_cm-1": {"B": 665, "Se": 188, "F": 328}, "debye_temperature_of_the_mean_frequency_K": 755, "widest_gap_cm-1": 451, "branch_groups": [{"branches": 3, "range_cm-1": [0, 192], "kinetic_energy_percent": {"Se": 56, "F": 37}}, {"branches": 2, "range_cm-1": [212, 272], "kinetic_energy_percent": {"F": 50, "Se": 50}}, {"branches": 1, "range_cm-1": [346, 415], "kinetic_energy_percent": {"F": 49, "Se": 27, "B": 24}}, {"branches": 2, "range_cm-1": [515, 688], "kinetic_energy_percent": {"B": 93}}, {"branches": 1, "range_cm-1": [1139, 1284], "kinetic_energy_percent": {"B": 67, "F": 33}}], "zero_point_energy_meV_per_atom": 73.2, "vibrational_free_energy_meV_per_atom": {"50 K": 73, "100 K": 70, "200 K": 59, "298 K": 39, "600 K": -55, "1000 K": -233}, "vibrational_entropy_J_per_K_mol_atoms": {"50 K": 2.5, "100 K": 7.0, "200 K": 15.5, "298 K": 22.2, "600 K": 36.7, "1000 K": 48.5}, "isochoric_heat_capacity_J_per_K_mol_atoms": {"50 K": 4.2, "100 K": 9.2, "200 K": 15.3, "298 K": 18.4, "600 K": 22.4, "1000 K": 23.9}, "isochoric_specific_heat_at_298_K_J_per_g_K": 0.508, "mean_on_site_force_constant_N_per_m": {"B": 341, "Se": 221, "F": 234}, "rms_displacement_along_one_axis_at_298_K_Å": {"B": 0.11, "Se": 0.107, "F": 0.153}, "rms_displacement_along_one_axis_at_0_K_Å": {"B": 0.06, "Se": 0.042, "F": 0.072}, "rms_displacement_by_axis_at_298_K_Å": {"B": {"c": 0.14, "perpendicular to c": 0.092}, "Se": {"c": 0.153, "perpendicular to c": 0.075}, "F": {"c": 0.138, "perpendicular to c": 0.16}}}, "ground_state": {"method": "r²SCAN+rVV10", "program": "dft", "energy_above_hull_meV_per_atom": 29, "magnetic_order": "none"}, "notes_on_the_results": {"notes": ["For the interpolation, each force constant, apart from the dipoles' part, which is summed by Ewald's method, is shared among its pair's periodic images, with weights that fall as the seventh power of their distance, and the shares are then adjusted to meet Born and Huang's conditions of rotational invariance and zero stress. That leaves the modes at the superlattice's own wavevectors as they were calculated.", "The zone's boundary is listed only where a wave doubles the cell. The softest mode there has 74% of its kinetic energy on Se and 16% on F, and moves the atoms mostly perpendicular to c.", "The dispersion's lines are in the reciprocal axes of the conventional cell, and run from Γ up to the wave that doubles the primitive cell. A point with * is interpolated, which is least sure for the lowest branches, and can make a real mode imaginary, or an imaginary one real. At ζ = 0 the longitudinal modes have their shift for that direction."]}, "run_times": {"this_property": ["r²SCAN+rVV10 single point, 22 runs: from 8 s (3 atoms, 8×8×8 k-mesh) to 38 s (6 atoms, 256 k-points) on 4 vCPUs (Intel Xeon), summing to 8.5 min.", "r²SCAN+rVV10 single point, 52 runs (12 atoms, 128 k-points): 6 to 39 s each on 16 vCPUs, summing to 13 min.", "r²SCAN DFPT permittivity and Born charges with their ground state (3 atoms, 240 k-points, further k-points of its own for the field's response): 12 s on 4 vCPUs (Intel Xeon).", "phonopy, phonon spectrum and thermal properties from given force constants (3 atoms): 2 s on 4 vCPUs (AMD EPYC).", "phonopy, phonon spectrum and thermal properties from given force constants (3 atoms): 7 s on 1 vCPU (Intel Xeon).", "phonopy, phonon density of states from given force constants (3 atoms): 3 s on 1 vCPU (Intel Xeon).", "phonopy, phonon dispersion from given force constants (3 atoms): 1 s on 1 vCPU (Intel Xeon).", "Together these used 4.0 vCPU-hours."]}}